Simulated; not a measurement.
{"series": "Competing phases: rutile TiO₂ with n times 1 In for Ti and 1 P for Ti, in the lowest arrangement found, stress-free", "what_changes": "the share", "about": "These values are gathered from the members' own records, and the series may have further members that aren't given here. A pair of members is compared in the methods that have both. The methods disagree on it if two put it in opposite orders, each by more than any stated margin, and it's otherwise too close to tell if one is within that margin. Signs are counted likewise. A percentage is null where the mean size is within the margin. Agreement between methods doesn't show that they're right.", "quantities": [{"quantity": "the anatase phase's energy over the rutile one's, in meV per formula unit", "methods_and_checks": [{"for": ["n = 0"], "about": "DFT in VASP at 0 K, in small ordered cells, from structures that the learned potential PET-MAD proposed. Each functional has its own relaxations, but for HSE06, which is on the r²SCAN+rVV10 structures. Of the checks against measurements that bear on such cells, r²SCAN+rVV10 passed none and missed 1, as the members' records say. Every method here puts undoped anatase, brookite and α-PbO₂-type TiO₂ below rutile, though all three are measured to lie above it."}, {"for": ["n = 1 in 16 formula units, Ti₁₄InPO₃₂", "n = 1 in 8 formula units, Ti₆InPO₁₆"], "about": "DFT in VASP at 0 K, in small ordered cells, from structures that the learned potential PET-MAD proposed. Each functional has its own relaxations, but for HSE06, which is on the r²SCAN+rVV10 structures. Of the checks against measurements that bear on such cells, r²SCAN+rVV10 passed none and missed 1, as the members' records say. A doped cell is one arrangement in one shape of cell, either of which can decide the sign of a change. Every method here puts undoped anatase, brookite and α-PbO₂-type TiO₂ below rutile, though all three are measured to lie above it."}], "members": [{"member": "n = 0", "r²SCAN+rVV10": -4.3, "PBEsol": -62.8, "LDA": -34.6, "HSE06": -91.3}, {"member": "n = 1 in 16 formula units, Ti₁₄InPO₃₂", "r²SCAN+rVV10": -12.6, "PBEsol": -60.1, "LDA": -19.0, "HSE06": -106.5}, {"member": "n = 1 in 8 formula units, Ti₆InPO₁₆", "r²SCAN+rVV10": -29.0, "PBEsol": -74.3, "LDA": -44.5, "HSE06": -112.2}], "agreement": {"margin": 1.5, "all methods": {"on_each_member's_sign": {"agree": 3, "disagree": 0}, "on_each_pair's_order": {"agree": 2, "disagree": 1}}, "PBEsol against r²SCAN+rVV10": {"on_each_member's_sign": {"agree": 3, "disagree": 0}, "on_each_pair's_order": {"agree": 2, "disagree": 1}, "mean_difference": -50.4, "mean_absolute_difference_as_percent_of_the_mean_size": 329.6, "mean_absolute_difference_in_changes_between_members_as_percent_of_their_mean_size": 53.4}, "LDA against r²SCAN+rVV10": {"on_each_member's_sign": {"agree": 3, "disagree": 0}, "on_each_pair's_order": {"agree": 2, "disagree": 1}, "mean_difference": -17.4, "mean_absolute_difference_as_percent_of_the_mean_size": 113.7, "mean_absolute_difference_in_changes_between_members_as_percent_of_their_mean_size": 96.8}, "HSE06 against r²SCAN+rVV10": {"on_each_member's_sign": {"agree": 3, "disagree": 0}, "on_each_pair's_order": {"agree": 3, "disagree": 0}, "mean_difference": -88.0, "mean_absolute_difference_as_percent_of_the_mean_size": 575.4, "mean_absolute_difference_in_changes_between_members_as_percent_of_their_mean_size": 43.3}}}, {"quantity": "the α-PbO₂-type phase's energy over the rutile one's, in meV per formula unit", "methods_and_checks": [{"for": ["n = 0"], "about": "DFT in VASP at 0 K, in small ordered cells, from structures that the learned potential PET-MAD proposed. Each functional has its own relaxations, but for HSE06, which is on the r²SCAN+rVV10 structures. Of the checks against measurements that bear on such cells, r²SCAN+rVV10 passed none and missed 1, as the members' records say. Every method here puts undoped anatase, brookite and α-PbO₂-type TiO₂ below rutile, though all three are measured to lie above it."}, {"for": ["n = 1 in 16 formula units, Ti₁₄InPO₃₂", "n = 1 in 8 formula units, Ti₆InPO₁₆"], "about": "DFT in VASP at 0 K, in small ordered cells, from structures that the learned potential PET-MAD proposed. Each functional has its own relaxations, but for HSE06, which is on the r²SCAN+rVV10 structures. Of the checks against measurements that bear on such cells, r²SCAN+rVV10 passed none and missed 1, as the members' records say. A doped cell is one arrangement in one shape of cell, either of which can decide the sign of a change. Every method here puts undoped anatase, brookite and α-PbO₂-type TiO₂ below rutile, though all three are measured to lie above it."}], "members": [{"member": "n = 0", "r²SCAN+rVV10": -26.6, "PBEsol": -22.4, "LDA": -28.5, "HSE06": -6.2}, {"member": "n = 1 in 16 formula units, Ti₁₄InPO₃₂", "r²SCAN+rVV10": -38.9, "PBEsol": -21.1, "LDA": -18.0, "HSE06": -26.1}, {"member": "n = 1 in 8 formula units, Ti₆InPO₁₆", "r²SCAN+rVV10": -81.7, "PBEsol": -48.1, "LDA": -43.9, "HSE06": -64.0}], "agreement": {"margin": 1.5, "all methods": {"on_each_member's_sign": {"agree": 3, "disagree": 0}, "on_each_pair's_order": {"agree": 2, "disagree": 1}}, "PBEsol against r²SCAN+rVV10": {"on_each_member's_sign": {"agree": 3, "disagree": 0}, "on_each_pair's_order": {"agree": 2, "disagree": 0, "too_close_to_tell": 1}, "mean_difference": 18.5, "mean_absolute_difference_as_percent_of_the_mean_size": 37.8, "mean_absolute_difference_in_changes_between_members_as_percent_of_their_mean_size": 53.4}, "LDA against r²SCAN+rVV10": {"on_each_member's_sign": {"agree": 3, "disagree": 0}, "on_each_pair's_order": {"agree": 2, "disagree": 1}, "mean_difference": 18.9, "mean_absolute_difference_as_percent_of_the_mean_size": 41.2, "mean_absolute_difference_in_changes_between_members_as_percent_of_their_mean_size": 72.1}, "HSE06 against r²SCAN+rVV10": {"on_each_member's_sign": {"agree": 3, "disagree": 0}, "on_each_pair's_order": {"agree": 3, "disagree": 0}, "mean_difference": 17.0, "mean_absolute_difference_as_percent_of_the_mean_size": 34.6, "mean_absolute_difference_in_changes_between_members_as_percent_of_their_mean_size": 13.8}}}]}